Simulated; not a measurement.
{"formula": "MgCd4Te5", "space_group": "R3m", "property": "point defect", "of": {"defect": "interstitial H"}, "method": {"name": "HSE06 supercell at one k-point, with the atoms held where r²SCAN+rVV10 left them after a search in PBEsol, and corrected for its size", "program": "VASP 6.6.1, with our DFT code for the band gap and the permittivities, and pydefect 0.10.1 for the correction", "known_error": "Hydrogen's levels were 0.09 eV from measured ones on average in eight semiconductors."}, "notes": ["Charges from +1 to −1 were calculated, in a supercell of 70 atoms whose images lie 12.2 Å apart. There, at one mean-value k-point, away from Γ, VASP relaxed eleven defect structures with PBEsol, and then, with r²SCAN+rVV10, the best at each charge that the defect held. A relaxation stops, often at its first step in the second functional, once it is predicted to gain under 4 meV more in the first or 8 meV in the second, and that gain is counted. One that runs out of steps may have up to 50 meV left. The size correction (after Kumagai and Oba) uses a static permittivity of 9.6 to 9.8 by axis.", "Only its likeliest places were calculated, so a lower one may have been missed. Only the nearest neighbours are listed, so longer bonds may be left out.", "The remaining notes are on the crystal's structure and ground state.", "The gap in r²SCAN+rVV10 is typically 20 to 30% too narrow, by our tests.", "With spin–orbit coupling a gap in r²SCAN+rVV10 is usually too narrow, so it needn't be nearer the real one than the gap without."], "structure": {"cell": {"a": 4.601, "c": 56.287}, "sites": [["Mg", "3a", 0, 0, 0], ["Cd", "3a", 0, 0, 0.1998], ["Cd", "3a", 0, 0, 0.3991], ["Cd", "3a", 0, 0, 0.6001], ["Cd", "3a", 0, 0, 0.7995], ["Te", "3a", 0, 0, 0.1496], ["Te", "3a", 0, 0, 0.3488], ["Te", "3a", 0, 0, 0.5499], ["Te", "3a", 0, 0, 0.7493], ["Te", "3a", 0, 0, 0.9504]], "relaxed_in": "r²SCAN+rVV10", "starting_structure": "a calculated one from the Alexandria database"}, "values": {"host_band_gap_eV": 1.78, "stable_charges": [1, -1], "transition_levels": [{"charges": "+1/-1", "above_valence_band_eV": 1.08, "below_conduction_band_eV": 0.7}]}, "ground_state": {"method": "r²SCAN+rVV10", "program": "our DFT code", "energy_above_hull_meV_per_atom": 1, "magnetic_order": "none"}, "notes_on_the_results": {"notes": ["VASP then ran HSE06 on four of the defect's structures and on the perfect cell, with the atoms held. Those are the states that were stable in r²SCAN or might become so, and the hybrid hasn't tested any other charge. The valence-band top is the perfect cell's highest level, moved by r²SCAN's step from its k-point to the true top, and the gap of 1.8 eV is HSE06's by our DFT code. These values leave out spin–orbit coupling, which narrows the ground state's gap by 0.26 eV.", "As the Fermi level rises through the gap, the defect's charge goes from +1 to −1. (+1/−1) lies 1.08 eV above the valence-band top and 0.70 eV below the conduction-band bottom. It takes more than one electron at once (negative U), and there the charge 0 lies 0.68 eV higher by a hydrogen-like estimate.", "Counting from the valence-band top, the study from r²SCAN+rVV10's energies, in the same gap, has (+1/−1) at 0.94 eV.", "At a charge of +1, it has 1 Te at 1.68 Å, and one Cd atom has moved 0.7 Å away from it. At a charge of −1, it has 3 Mg at 2.04 to 2.07 Å."]}, "run_times": {"this_property": ["Our DFT code, r²SCAN single point, 2 runs (10 atoms): 10 s (25 k-points) and 19 s (128 k-points) on 4 vCPUs (AMD EPYC).", "Our DFT code, r²SCAN single point with band energies, 3 runs (10 atoms): from 15 s (25 k-points, bands at 7 k-points) to 30 s (64 k-points, bands at 4 k-points) on 4 vCPUs, summing to 71 s.", "Our DFT code, HSE06 single point (10 atoms, 49 k-points): 62 s on 16 vCPUs (AMD EPYC).", "Our DFT code, r²SCAN DFPT Γ-point phonons, permittivity and Born charges with their ground state (10 atoms, 100 k-points, further k-points of its own for the field's response): 2.1 min on 16 vCPUs (AMD EPYC).", "pydefect, finite-size charge corrections, 18 runs: 2 to 3 s each on 4 vCPUs, summing to 46 s.", "Its runs, timed or not, include those on the perfect crystal, and the semilocal search for the defect's structures."]}}